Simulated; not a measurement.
{"title": "On SnF₄(001), one Sn atom takes 2 N₂H₄", "sort": "ligand addition", "process": "A model of a step in thermal atomic layer etching. Materials and reagents are varied systematically, so this pair needn't be a known or workable etch.", "surface": "SnF₄(001). The reacting atom is one of the top Sn atoms, chosen for its low coordination. It starts with 6 F as neighbours, of which 2 F are terminal.", "notation": "Each energy is that of its equation's right side less the left, so it's negative where energy is released. What isn't in square brackets is a gas.", "series": [{"series": "On fluorides and fluorinated surfaces, a metal atom takes 2 N₂H₄", "what_changes": "the surface", "here": "SnF₄(001)"}, {"series": "On SnF₄(001), one Sn atom takes 2 of a neutral base", "what_changes": "the ligand", "here": "N₂H₄"}, {"series": "On SnF₄(001), one Sn atom takes one N₂H₄ after another", "what_changes": "their number", "here": 2}], "method": {"slab": "The slab was cut from the crystal, at r²SCAN+rVV10's lattice, as a stoichiometric and nonpolar one whose ending the learned potential PET-MAD chose. Both its sides were relaxed in r²SCAN+rVV10 before its lowest atoms were held. For this record DFT relaxed all but the 40 held atoms of the slab's 150 (Sn₃₀F₁₂₀), in a periodic cell of 12.84 by 12.84 Å at 90° (1.65 nm²) that is 30 Å high.", "dft": "Plane-wave PAW DFT in our DFT code, with a cutoff of 570 eV (around which the plane waves fade out), the Γ point alone, Gaussian smearing of 0.02 eV and a dipole correction. Each gas is one molecule in a box, at the same cutoff. Structures were converged on r²SCAN+rVV10's own forces, to 0.03 eV/Å unless a doubt says otherwise, by our optimiser, in which a learned potential only chooses the next point. Each energy is then a single point with a search for lower electronic states, magnetic ones included. The values in HSE06-D3(BJ), rev-vdW-DF2, RPBE and ωB97M-V are such single points on r²SCAN+rVV10's structures, and not those methods' own minima or saddles. RPBE has no dispersion term, so can put a state that dispersion binds, as it does a large adsorbed molecule, far too high.", "search": "Each changed surface was searched with the potential PET-MAD-S 1.6, learned from r²SCAN without spin, with D3(BJ) added, in 144 to 576 relaxations from random starts, short hot dynamics, ligands placed anew and hops of anions. Only forms in which every ligand is whole and bonded to the reacting atom, and no other metal atom has moved by over 1.6 Å, were counted. Those counts include a deeper search, from new starts and with more moves of anions, for the surface with 2 N₂H₄ on its Sn atom and the surface without its Sn atom and 4 F. The vacancy was also searched without the limit on moves, which gained 0.1 eV at most. Molecules' shapes and spins were searched with the learned potential OrbMol-v2. DFT relaxed the lowest one or few of each, and its own lowest is given. A lower form may exist.", "crystal": "The bulk crystal is SnF₄ in the space group I4/mmm, relaxed in r²SCAN+rVV10, with a 6×6×7 mesh of k-points."}, "known_errors": ["This sort of step hasn't been checked against measurements on surfaces.", "A search with twice the effort and another seed led DFT to a form of one of the changed surfaces over 0.1 eV lower in 11 of 46 repeated cases (by up to 1.33 eV). Those repeats were made without any deeper search. On halides, slabs with 1.5 to 2.1 times the atoms changed 12 cases' energies by 0.076 eV on average (2.1% of their mean size), and by at most 0.22. VASP, on the same structures and where it found the same total moments, changed 26 cases' energies by 0.035 eV on average (1.3% of their mean size), and by at most 0.18. A finer k-mesh changed 24 cases' energies by 0.007 eV on average (0.2% of their mean size), and by at most 0.08.", "With two or more ligands on the atom, one search alone can miss a far lower form. ", "Molecules and crystals passed our check of the changes between like cases, against measured or tabulated enthalpies, which include the vibrations that these energies lack. r²SCAN+rVV10's mean errors, with their shares of the enthalpies' mean size, were 0.17 eV (5%) for 19 sublimations of halides, 0.10 eV (9%) for 13 gaseous dimers and adducts, 0.31 eV (33%) for 9 gas reactions that each exchange two to four F for Cl (half of it from InF₃ alone) and 0.33 eV (35%) for 4 reactions that form gaseous acetylacetonates. In the first two groups its values mostly lie above the enthalpies. On r²SCAN+rVV10's structures the four shares were 4, 8, 50 and 52% in HSE06-D3(BJ); 11, 10, 39 and 46% in rev-vdW-DF2; 43, 42, 41 and 53% in RPBE; 4, 5, 35 and 24% in ωB97M-V.", "Energies are electronic ones, extrapolated to no smearing, with no zero-point, thermal or entropy terms and no spin–orbit coupling. They hold for this slab and coverage, and the slab's size wasn't varied for this case.", "These are differences between minima. No barrier was calculated, nor any decomposition of the ligands, and each gas is the one written molecule, though some would condense or form larger ones."], "values": [{"quantity": "energy to take up the last ligand", "definition": "[the surface with 1 N₂H₄ on its Sn atom] + N₂H₄ → [the surface with 2 N₂H₄ on its Sn atom]", "eV": {"r²SCAN+rVV10": -1.31, "HSE06-D3(BJ)": -1.27, "rev-vdW-DF2": -1.25, "RPBE": -0.57, "ωB97M-V": -1.2}, "agreement": "The 4 methods with dispersion agree on the sign, and span 0.11 eV, or 8% of r²SCAN+rVV10's value. RPBE, without dispersion, has the same sign as r²SCAN+rVV10."}, {"quantity": "energy for the atom to leave with its ligands", "definition": "[the surface with 2 N₂H₄ on its Sn atom] → [the surface without its Sn atom and 4 F] + SnF₄(N₂H₄)₂", "eV": {"r²SCAN+rVV10": 4.77, "HSE06-D3(BJ)": 4.25, "rev-vdW-DF2": 3.93, "RPBE": 1.76, "ωB97M-V": 4.46}, "agreement": "The 4 methods with dispersion agree on the sign, and span 0.84 eV, or 18% of r²SCAN+rVV10's value. RPBE, without dispersion, has the same sign as r²SCAN+rVV10."}, {"quantity": "energy for the atom to leave as its plain halide", "definition": "[the starting surface] → [the surface without its Sn atom and 4 F] + SnF₄", "eV": {"r²SCAN+rVV10": 4.56, "HSE06-D3(BJ)": 4.04, "rev-vdW-DF2": 3.28, "RPBE": 1.47, "ωB97M-V": 4.3}, "agreement": "The 4 methods with dispersion agree on the sign, and span 1.28 eV, or 28% of r²SCAN+rVV10's value. RPBE, without dispersion, has the same sign as r²SCAN+rVV10."}, {"quantity": "energy of the whole removal from this site", "definition": "[the starting surface] + 2 N₂H₄ → [the surface without its Sn atom and 4 F] + SnF₄(N₂H₄)₂", "eV": {"r²SCAN+rVV10": 1.7, "HSE06-D3(BJ)": 1.48, "rev-vdW-DF2": 0.78, "RPBE": -0.25, "ωB97M-V": 1.64}, "agreement": "The 4 methods with dispersion agree on the sign, and span 0.92 eV, or 54% of r²SCAN+rVV10's value. RPBE, without dispersion, has the opposite sign to r²SCAN+rVV10."}, {"quantity": "energy of the whole removal from the bulk crystal", "definition": "[one Sn atom's share of the bulk crystal] + 2 N₂H₄ → SnF₄(N₂H₄)₂", "eV": {"r²SCAN+rVV10": -0.73, "HSE06-D3(BJ)": -0.81, "rev-vdW-DF2": -1.03, "RPBE": -1.43, "ωB97M-V": -0.69}, "agreement": "The 4 methods with dispersion agree on the sign, and span 0.34 eV, or 47% of r²SCAN+rVV10's value. RPBE, without dispersion, has the same sign as r²SCAN+rVV10."}], "states": {"about": "All of these are r²SCAN+rVV10's, unless a key names another method. An atom's number is its place in the cell, and a bonded neighbour is any atom within about 1.3 times the sum of the covalent radii. A slab's gap and edges are those of the whole thin slab at its k-points, surface states and underside included, so they aren't the material's own. Where a molecule has no bound empty level, its LUMO is a state of its box. The dipole is the whole cell's, and is positive where its positive end is on top. Numbers differ from state to state. Positions are those of the reacting atom, its ligands and their bonded neighbours, or of the atoms around a vacancy, with the vacuum along +z.", "each": [{"state": "the starting surface", "formula": "Sn₃₀F₁₂₀", "bonded_neighbours_Å": {"Sn13": "F79 1.87, F80 1.89, F78 2.03, F83 2.03, F117 2.03, F92 2.03"}, "bonds_that_tie_it_to_the_surface_Å": {"Sn13": [2.03, 2.03, 2.03, 2.03]}, "bader_charges_e": {"Sn13": 2.87}, "gap_eV": {"r²SCAN+rVV10": 4.47, "HSE06-D3(BJ)": 5.94}, "band_edges_from_the_vacuum_eV": {"r²SCAN+rVV10": {"highest_filled": -11.32, "lowest_empty": -6.85}, "HSE06-D3(BJ)": {"highest_filled": -12.55, "lowest_empty": -6.61}}, "dipole_e_Å": 0.0, "positions_Å": "Sn13 6.42 0.00 15.54; F78 7.06 1.93 15.56; F79 6.42 0.00 17.41; F80 6.42 0.00 13.65; F83 8.35 -0.64 15.56; F92 5.78 -1.93 15.56; F117 4.49 0.64 15.56"}, {"state": "the surface with 1 N₂H₄ on its Sn atom", "formula": "Sn₃₀N₂H₄F₁₂₀", "other_starts_relaxed_by_dft_lie_higher_by_eV": [0.07], "bonded_neighbours_Å": {"Sn13": "F80 1.88, F79 2.09, F78 2.09, F117 2.10, F83 2.10, F92 2.17, N151 2.17"}, "bonds_that_tie_it_to_the_surface_Å": {"Sn13": [2.09, 2.09, 2.1, 2.1, 2.17]}, "ligands'_bonds_to_metal_atoms_Å": ["N₂H₄: N151–Sn13 2.17"], "rise_from_its_starting_place_Å": 0.03, "bader_charges_e": {"Sn13": 2.73, "N151": -0.8, "sum over the ligands": 0.34}, "gap_eV": {"r²SCAN+rVV10": 2.5, "HSE06-D3(BJ)": 3.52}, "dipole_e_Å": 0.78}, {"state": "the surface with 2 N₂H₄ on its Sn atom", "formula": "Sn₃₀N₄H₈F₁₂₀", "other_starts_relaxed_by_dft_lie_higher_by_eV": [0.04, 0.13, 0.34], "bonded_neighbours_Å": {"Sn13": "F117 1.92, F79 1.96, F47 2.04, F92 2.07, N151 2.17, N157 2.22"}, "bonds_that_tie_it_to_the_surface_Å": {"Sn13": [2.04, 2.07]}, "ligands'_bonds_to_metal_atoms_Å": ["N₂H₄: N151–Sn13 2.17", "N₂H₄: N157–Sn13 2.22, N158–Sn4 2.21"], "rise_from_its_starting_place_Å": 1.4, "bader_charges_e": {"Sn13": 2.62, "N151": -0.83, "N157": -0.81, "sum over the ligands": 0.67}, "gap_eV": {"r²SCAN+rVV10": 1.97, "HSE06-D3(BJ)": 3.0}, "band_edges_from_the_vacuum_eV": {"r²SCAN+rVV10": {"highest_filled": -8.1, "lowest_empty": -6.14}, "HSE06-D3(BJ)": {"highest_filled": -8.91, "lowest_empty": -5.91}}, "dipole_e_Å": 0.57, "positions_Å": "Sn4 10.49 -1.19 15.69; Sn13 5.67 -0.61 16.94; F47 4.63 0.73 15.80; F79 6.96 -1.85 17.75; F92 5.42 -2.11 15.54; F117 6.22 0.79 18.13; N151 4.17 -1.28 18.36; N152 4.70 -1.49 19.68; H153 3.72 -2.15 18.07; H154 3.42 -0.58 18.41; H155 5.42 -2.21 19.58; H156 5.18 -0.64 19.94; N157 7.36 -0.37 15.51; N158 8.57 -0.30 16.30; H159 7.31 0.49 14.97; H160 7.42 -1.18 14.88; H161 8.37 -0.80 17.18; H162 8.68 0.69 16.53"}, {"state": "N₂H₄", "formula": "N₂H₄", "other_starts_relaxed_by_dft_lie_higher_by_eV": [0.12], "bader_charges_e": {"N1": -0.69}}, {"state": "the surface without its Sn atom and 4 F", "formula": "Sn₂₉F₁₁₆", "other_starts_relaxed_by_dft_lie_higher_by_eV": [0.0, 0.07, 0.16], "bonded_neighbours_Å": {"F82": "Sn4 1.90", "F78": "Sn21 1.90", "F77": "Sn10 1.86", "F79": "Sn20 1.90", "Sn21": "F113 1.88, F78 1.90, F114 1.92, F123 2.08, F112 2.10, F143 2.13", "Sn15": "F92 1.86, F93 1.88, F102 2.00, F124 2.01, F91 2.04", "Sn10": "F77 1.86, F70 1.88, F67 2.00, F68 2.01, F69 2.04", "Sn20": "F105 1.89, F79 1.90, F111 2.02, F75 2.03, F99 2.04, F110 2.04"}, "gap_eV": {"r²SCAN+rVV10": 3.42, "HSE06-D3(BJ)": 4.88}, "dipole_e_Å": 0.05, "positions_Å": "Sn10 7.72 16.62 15.20; Sn15 5.11 9.08 15.18; Sn20 5.14 15.41 11.73; Sn21 2.71 14.12 15.61; F77 7.22 15.30 16.40; F78 4.50 13.52 15.63; F79 5.30 15.49 13.62; F82 8.34 12.18 15.63"}, {"state": "SnF₄(N₂H₄)₂", "formula": "SnN₄H₈F₄", "other_starts_relaxed_by_dft_lie_higher_by_eV": [0.1], "bonded_neighbours_Å": {"Sn1": "F2 1.92, F5 1.93, F4 1.95, F3 1.98, N6 2.24, N12 2.29"}, "bader_charges_e": {"Sn1": 2.69, "F2": -0.74, "F3": -0.77, "F4": -0.76, "F5": -0.74, "N6": -0.79, "N12": -0.77}, "homo_lumo_gap_eV": {"r²SCAN+rVV10": 5.18, "HSE06-D3(BJ)": 6.08}, "positions_Å": "Sn1 8.15 7.86 8.97; F2 7.30 7.81 10.69; F3 9.52 9.21 9.45; F4 6.69 7.09 7.93; F5 9.32 6.32 9.05; N6 9.06 8.19 6.95; N7 10.51 8.05 6.91; H8 8.67 7.51 6.29; H9 8.83 9.11 6.58; H10 10.83 8.69 7.64; H11 10.68 7.13 7.32; N12 6.93 9.77 8.66; N13 7.71 10.79 8.01; H14 6.15 9.51 8.07; H15 6.58 10.03 9.58; H16 7.24 11.68 8.10; H17 8.58 10.83 8.54"}, {"state": "SnF₄", "formula": "SnF₄", "bonded_neighbours_Å": {"Sn1": "F5 1.88, F4 1.88, F2 1.88, F3 1.88"}, "bader_charges_e": {"Sn1": 2.72, "F5": -0.68}}]}, "run_times": ["r²SCAN+rVV10 relaxation in our DFT code, with the learned potential PET-MAD choosing the steps, 16 runs (145 to 162 atoms): 55 to 189 s each on 16 vCPUs (AMD EPYC, Intel Xeon).", "r²SCAN+rVV10 single point in our DFT code, with a search for lower electronic states, 16 runs (145 to 162 atoms): 74 to 346 s each on 16 vCPUs (AMD EPYC, AMD EPYC 9755, Intel Xeon, Intel Xeon 6975P-C).", "search for low forms with the learned potential PET-MAD and D3(BJ), 7 runs (145 to 162 atoms): 1,786 to 8,498 s each on 16 vCPUs (AMD EPYC, Intel Xeon).", "search for low forms with the learned potential PET-MAD and D3(BJ) (150 atoms): 3,029 s on 32 vCPUs (AMD EPYC).", "rev-vdW-DF2 single point in our DFT code, with a search for lower electronic states, 5 runs (145 to 162 atoms): 54 to 130 s each on 16 vCPUs (AMD EPYC, Intel Xeon).", "RPBE single point in our DFT code, with a search for lower electronic states, 5 runs (145 to 162 atoms): 41 to 148 s each on 16 vCPUs (AMD EPYC, Intel Xeon).", "HSE06-D3(BJ) single point in our DFT code, with a search for lower electronic states, 2 runs (145 to 150 atoms): 19 to 20 s each on one H200.", "ωB97M-V single point in our DFT code, with a search for lower electronic states, 2 runs (145 to 150 atoms): 34 to 40 s each on one H200.", "HSE06-D3(BJ) single point in our DFT code, with a search for lower electronic states, 2 runs (156 to 162 atoms): 25 to 26 s each on one H100.", "ωB97M-V single point in our DFT code, with a search for lower electronic states, 2 runs (156 to 162 atoms): 48 to 49 s each on one H100.", "search for a molecule's low forms with the learned potential OrbMol-v2, 3 runs (5 to 17 atoms): 13 to 36 s each on 8 vCPUs (AMD EPYC, Intel Xeon).", "r²SCAN+rVV10 relaxation of a molecule in our DFT code, with the learned potential OrbMol-v2 choosing the steps, 5 runs (5 to 17 atoms): 15 to 35 s each on 16 vCPUs (AMD EPYC).", "r²SCAN+rVV10 single point of a molecule in our DFT code, with a search for lower electronic states, 3 runs (5 to 6 atoms): 27 to 35 s each on 8 vCPUs (AMD EPYC).", "rev-vdW-DF2 single point of a molecule in our DFT code, with a search for lower electronic states, 2 runs (5 to 6 atoms): 20 to 45 s each on 8 vCPUs (AMD EPYC).", "RPBE single point of a molecule in our DFT code, with a search for lower electronic states, 2 runs (5 to 6 atoms): 10 to 24 s each on 8 vCPUs (AMD EPYC).", "HSE06-D3(BJ) single point of a molecule in our DFT code, with a search for lower electronic states (6 atoms): 21 s on 8 vCPUs (AMD EPYC).", "ωB97M-V single point of a molecule in our DFT code, with a search for lower electronic states (6 atoms): 74 s on 8 vCPUs (AMD EPYC).", "r²SCAN+rVV10 single point of a molecule in our DFT code, with a search for lower electronic states, 2 runs (17 atoms): 95 to 106 s each on 16 vCPUs (Intel Xeon).", "rev-vdW-DF2 single point of a molecule in our DFT code, with a search for lower electronic states (17 atoms): 54 s on 16 vCPUs (Intel Xeon).", "RPBE single point of a molecule in our DFT code, with a search for lower electronic states (17 atoms): 42 s on 16 vCPUs (Intel Xeon).", "HSE06-D3(BJ) single point of a molecule in our DFT code, with a search for lower electronic states (17 atoms): 13 s on one H100.", "ωB97M-V single point of a molecule in our DFT code, with a search for lower electronic states (17 atoms): 20 s on one H100.", "HSE06-D3(BJ) single point of a molecule in our DFT code, with a search for lower electronic states (5 atoms): 10 s on one H200.", "ωB97M-V single point of a molecule in our DFT code, with a search for lower electronic states (5 atoms): 13 s on one H200.", "HSE06-D3(BJ) single point in our DFT code, with a search for lower electronic states (145 atoms): 587 s on 16 vCPUs (Intel Xeon 6975P-C).", "ωB97M-V single point in our DFT code, with a search for lower electronic states (145 atoms): 1,337 s on 16 vCPUs (AMD EPYC).", "r²SCAN+rVV10 single point of the bulk crystal in our DFT code, with a search for lower electronic states (5 atoms): 7 s on 16 vCPUs (AMD EPYC).", "rev-vdW-DF2 single point of the bulk crystal in our DFT code, with a search for lower electronic states (5 atoms): 5 s on 16 vCPUs (AMD EPYC).", "RPBE single point of the bulk crystal in our DFT code, with a search for lower electronic states (5 atoms): 6 s on 16 vCPUs (AMD EPYC).", "HSE06-D3(BJ) single point of the bulk crystal in our DFT code, with a search for lower electronic states (5 atoms): 16 s on one H200.", "ωB97M-V single point of the bulk crystal in our DFT code, with a search for lower electronic states (5 atoms): 18 s on one H100."]}